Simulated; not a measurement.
{"formula": "Lu(SeO3)F", "space_group": "P2_1/m", "property": "point defect", "of": {"defect": "Cl on O's site", "site": ["O", "2e", 0.0809, 0.25, 0.4732]}, "method": {"name": "r²SCAN supercell at one k-point, searched from several starting structures in PBEsol, corrected for its size, and set against HSE06's band edges", "program": "VASP 6.6.1, with our DFT code for the band edges and the permittivity, and pydefect 0.10.1 for the correction"}, "notes": ["Charges from +1 to −1 were calculated, in a supercell of 48 atoms whose images lie 9.5 Å apart. There, at one mean-value k-point, away from Γ, VASP relaxed twelve defect structures with PBEsol, and then, with r²SCAN, the best at each charge that the defect held. A relaxation stops, often at its first step in the second functional, once it is predicted to gain under 4 meV more in the first or 8 meV in the second, and that gain is counted. One that runs out of steps may have up to 50 meV left. The size correction (after Kumagai and Oba) uses a static permittivity of 4.9 to 10.1 by axis. Of two sites it is on the one that is lowest at a charge of +1, by 0.27 eV in PBEsol. Its other charges were started only there, and on another site its levels may differ.", "The remaining notes are on the crystal's structure and ground state.", "The gap in r²SCAN is typically 20 to 30% too narrow, by our tests."], "caution": "Some of these results are doubtful; see the notes after them.", "structure": {"cell": {"a": 4.304, "b": 6.89, "c": 6.485, "beta": 95.08}, "sites": [["Lu", "2e", 0.0382, 0.25, 0.129], ["Se", "2e", 0.8181, 0.25, 0.6472], ["O", "2e", 0.0809, 0.25, 0.4732], ["O", "4f", 0.0499, 0.5725, 0.1796], ["F", "2e", 0.5372, 0.25, 0.1368]], "relaxed_in": "r²SCAN", "starting_structure": "a calculated one from the Materials Project"}, "values": {"host_band_gap_eV": 5.41, "stable_charges": [1, 0, -1], "transition_levels": [{"charges": "+1/0", "above_valence_band_eV": 2.23, "below_conduction_band_eV": 3.18}, {"charges": "0/-1", "above_valence_band_eV": 3.21, "below_conduction_band_eV": 2.2}], "formation_energy_with_fermi_level_at_valence_band_top_eV": {"+1": -0.2, "0": 2.03, "-1": 5.24}, "formation_energy_with_fermi_level_in_mid_gap_eV": 2.03, "growth_for_these_energies": {"favours_the_defect": "most", "chemical_potentials_from_elements_at_0_K_eV": {"Cl": -1.2, "O": -1.36}, "in_equilibrium_with": ["Cl₂ gas at 1000 K and 1 bar", "elemental Se", "solid LuF₃ (structure by analogy)", "solid Lu₃(SeO₃)₄F", "solid Lu₃O₂F₅ from the Materials Project"]}, "unpaired_electrons": {"+1": 0, "0": 1, "-1": 0}, "capture_of_a_carrier": {"charge_before": 1, "captures": "electron", "zero_phonon_line_eV": 3.18, "relaxation_energy_eV": 1.73, "mean_phonon_energy_meV": 52, "huang_rhys_factor": 33.4, "classical_barrier_to_nonradiative_capture_eV": 0.3, "emission_peak_if_radiative_eV": 1.45, "emission_width_at_300_K_eV": 0.81}}, "ground_state": {"method": "r²SCAN", "program": "our DFT code", "energy_above_hull_meV_per_atom": 2, "magnetic_order": "none"}, "notes_on_the_results": {"notes": ["Aligned by the mean electrostatic potential, HSE06's valence-band top lies 0.61 eV below r²SCAN's, and its conduction-band bottom 0.48 eV above r²SCAN's, whose gap is 4.32 eV with the supercell's settings. Unless it is said below, a deep level stays put while those edges move, so its depth changes by that edge's shift.", "At a charge of +1, it has 1 Se at 2.27 Å and 1 Lu at 2.71 Å, where O had 1 Se at 1.67 Å and 1 Lu at 2.22 Å, and lies 0.5 Å off the site. At a charge of 0, with one unpaired electron and 58% of the atoms' spin on one Se, it has 1 Lu at 2.55 Å, 2 Se at 2.77 to 2.98 Å and 3 O at 3.05 to 3.09 Å, where O had 1 Se at 1.67 Å, 1 Lu at 2.22 Å and 3 O at 2.67 to 2.92 Å, and lies 0.5 Å off the site, and one Se atom has moved 0.8 Å away from the defect's site. At a charge of −1, it has 1 Lu at 2.52 Å and 1 Se at 3.01 Å, where O had 1 Se at 1.67 Å and 1 Lu at 2.22 Å (of which 1 Se is now 3.11 Å away), and lies 0.4 Å off the site, and one Se atom has moved 1.3 Å away from the defect's site.", "These energies put the crystal 2 meV per atom above its competing phases of other formulas, which is within the functional's error, so it is taken as level with them, which narrows the chemical potentials' range or fixes them.", "At a charge of +1 the defect can capture an electron from the conduction-band bottom, which frees 3.18 eV. The atoms then move, by 4.7 amu^½ Å in mass-weighted distance, and give 1.73 eV to phonons, so the emission peaks at 1.45 eV. Of that relaxation, 0.43 eV is the correction for the cell's size, mostly for the ions' polarisation beyond it. The motion and its forces are only those within the cell. By the forces that set off that motion, the phonons' mean energy is 52 meV, and so the Huang–Rhys factor is 33. That makes the band 0.70 eV wide at half its height in the cold, and 0.81 eV at 300 K. The two states' parabolas cross 0.30 eV up, which is the classical barrier to capture without light. Any error in HSE06's gap passes into these energies. Stiff modes rule the phonons' mean energy, so the Huang–Rhys factor is a lower bound. The electron is taken from its band's edge, though by this method it first traps itself in this crystal, by 1.26 eV, which would lower the zero-phonon line by as much. In our tests in GaN, this method's emission peaks were 0.15 to 0.9 eV too low.", "Cl₂, F₂ and O₂ are taken as no richer than at 1000 K and 1 bar, and all else is at 0 K. With the Fermi level less than 0.20 eV above the valence-band top, or less than 0.17 eV below the conduction-band bottom, its energy is below zero, so it would form until it had pushed the Fermi level back.", "Only the nearest neighbours are listed, so longer bonds may be left out. HSE06 often makes so wide a gap too narrow, by a few tenths of an eV or, in the widest, by over 2 eV, so levels may lie further from one edge or both than is given, and one just inside the true gap may be missed. The edges' error also passes into the formation energies of charged states, and of those with a shallow or localised carrier.", "Another form of this crystal is 1 meV per atom lower, so this one may be unstable to a distortion that this supercell can't hold."], "on_the_method": {"known_error": "Twenty donors' levels were 0.15 eV from measured ones on average, but the seven deeper than 0.1 eV were 0.4 off and the worst 1.4; formation energies were 0.5 eV off for Schottky and Frenkel pairs, nearly all in halides, and a like calculation of neutral oxygen vacancies was 0.8 eV off."}}, "run_times": {"this_property": ["Our DFT code, r²SCAN single point (12 atoms, 48 k-points): 7 s on 4 vCPUs (AMD EPYC).", "Our DFT code, HSE06 single point with band energies (12 atoms, 36 k-points, bands at 2 k-points): 46 s on 16 vCPUs (Intel Xeon).", "Our DFT code, r²SCAN single point with band energies (12 atoms, 112 k-points, bands at 4 k-points): 7 s on 4 vCPUs (AMD EPYC).", "Our DFT code, r²SCAN DFPT Γ-point phonons, permittivity and Born charges with their ground state (12 atoms, 48 k-points, further k-points of its own for the field's response): 30 s on 16 vCPUs (AMD EPYC).", "pydefect, finite-size charge corrections, 12 runs: 2 to 3 s each on 4 vCPUs (AMD EPYC), summing to 32 s.", "Its runs, timed or not, include those on the perfect crystal, and any on an element, but not those behind its hull of competing phases."]}}